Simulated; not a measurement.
{"material": "amorphous SiO₂/largely crystalline HfO₂ with an oxide layer of 75% Lu and 25% Ho", "family": "dipole layers between amorphous silica and largely crystalline hafnia", "design": {"dopant": "Ho", "codopant": "Lu", "share": 75}, "added_cations_1e14_per_cm2": {"Ho": 1.81, "Lu": 5.44}, "method": "Learned potentials made this structure. NEP89 quenched the two films, and PET-MAD relaxed them, and then, with every mass set to 25 u, melted the middle of the stack at 5000 K, held it at 3200 K for 4.5 ps, cooled it to 1400 K in 9 ps and then to 100 K, and relaxed it. r²SCAN in our DFT code at 500 eV (PAW, Γ point, dipole correction) then relaxed it for up to 12 steps, towards 0.12 eV/Å. Atoms tagged 0 stayed where the potentials put them, and those tagged 2 moved as one body. The undoped stacks' and crystalline oxides' values were calculated beforehand in our DFT code, with the same PAW files. A threshold shift is the vacuum step of a blank, which is the same stack with a layer of HfO₂, less this stack's. The learned potential is poor for open 4f shells, so it melted Y in place of Ho, and only the DFT relaxation tells the two apart. There Ho is trivalent, with its 4f electrons held in the core, so their levels are left out of the gap.", "check_against_measurements": "This method missed its check: for six elements, differences between mean shifts were 0.32 V off, where 0.25 was allowed and predicting no change gives 0.44. That supports a large change's direction, and not its size. The other quantities are unchecked. No measured shift was compared for Ho. No measured shift was compared for Lu.", "limits": "There is no silicon channel, gate metal or fixed charge, and the layer was put at the interface by hand. The potentials have no explicit long-range electrostatics. PET-MAD's energies favour large dipoles more than r²SCAN's do, so it probably exaggerates differences between layers. The slab's free faces can set its gap. The melt's height is fixed by an assumed volume for each oxide, which the added thickness mostly repeats.", "note": "This is one small glass. Its step scatters from glass to glass by 0.6 to 1.2 V, depending on the layer, so only the mean of many is a prediction. A state's shares are as our DFT code divides it among the atoms, and another division would give other shares.", "caution": "Some of these results are doubtful; see the notes after them.", "zero_of_the_shifts": "The blank only adds HfO₂ to HfO₂, which should shift nothing, yet its vacuum step lies 0.26 ± 0.05 V from that of the stack with no layer, for an unknown cause. So the zero of these shifts is unsure by about that much, and those from the blank were mostly more negative than the measured ones. This layer's mean shift is negative from the blank and positive from the stack with no layer, so the calculation doesn't show which way it moves a threshold.", "threshold_shift_of_all_cells_V": {"mean": -0.136, "standard_error": 0.077, "cells": 128, "mean_from_the_stack_with_no_layer": 0.129}, "r2SCAN": {"vacuum_step_hafnia_less_silica_eV": -2.111, "slab_gap_eV": 3.615, "highest_filled_state_shares": {"O": 0.86, "Si": 0.02, "Hf": 0.0, "Lu": 0.11, "Ho": 0.0}, "lowest_empty_state_shares": {"O": 0.39, "Si": 0.0, "Hf": 0.61, "Lu": 0.0, "Ho": 0.0}, "threshold_shift_V": 1.084, "largest_force_left_eV_per_angstrom": 0.061, "dopants": {"Ho": {"effective_coordination_number": 5.28, "oxygen_bond_angstrom": 2.239, "share_of_its_oxygens_on_Si": 0.25, "share_of_its_oxygens_on_Hf": 0.58}, "Lu": {"effective_coordination_number": 4.86, "oxygen_bond_angstrom": 2.203, "share_of_its_oxygens_on_Si": 0.62, "share_of_its_oxygens_on_Hf": 0.38}}, "Si_O_Si_bridges": 39, "oxygens_on_one_Si": 18, "O_O_bonds": 0}, "structure_from_the_learned_potentials": {"cell_angstrom": [10.5, 10.5, 29.0], "elements": "O Si O Si O O O O O O Si O Si O O O O Si O Si O O O Si O O Si O O O O Si Si Si O O Si O Si O O O O O O O Si Si Si O Si O Si Si O Si O O O O Si O Si Si O O O O O O Si O O Hf O O O O O O O Hf O O Hf O O Hf Hf Hf Hf O O O O O Hf O O O O O Hf O Hf Hf Hf O Hf O Hf Hf O O O Hf O Hf Hf O O O O Hf O O O O O O Hf O O Hf O O Hf O O Hf Hf O O O Lu Lu O O Lu O Lu Lu O Ho Lu Ho O O O O O O O O", "tags": "10001100010110110101101110011001111100011100111000100111100001000000010011211212221112221112221121211221212112211211211221221222211222112112221111111111111111111111", "positions_angstrom": [[3.034, 4.343, 12.122], [8.499, 0.38, 6.48], [6.005, 5.307, 8.072], [9.253, 5.872, 7.015], [8.306, 4.491, 12.853], [6.963, 3.626, 9.908], [2.183, 1.842, 8.261], [8.112, 10.235, 7.923], [0.698, 2.908, 6.34], [6.142, 9.037, 9.386], [9.8, 2.844, 7.187], [9.395, 5.382, 10.459], [1.031, 1.934, 9.434], [5.594, 0.103, 7.454], [9.067, 1.494, 14.287], [0.326, 4.741, 12.413], [1.512, 9.627, 7.929], [9.58, 7.549, 16.494], [10.091, 1.973, 8.524], [8.784, 6.722, 9.85], [4.339, 4.027, 9.812], [7.318, 10.379, 5.468], [7.021, 1.04, 9.718], [3.204, 3.34, 10.769], [9.066, 2.805, 11.026], [7.854, 5.862, 6.182], [1.434, 7.113, 6.166], [2.664, 7.198, 12.396], [2.708, 8.406, 9.924], [1.994, 0.681, 5.9], [9.397, 4.352, 7.554], [8.605, 8.441, 12.11], [3.43, 8.172, 11.366], [1.705, 4.139, 13.073], [2.734, 10.037, 17.52], [6.774, 2.003, 12.076], [5.011, 2.874, 6.265], [5.503, 6.865, 5.965], [4.252, 7.87, 5.972], [6.971, 8.559, 11.808], [3.795, 9.55, 12.171], [1.023, 0.814, 10.578], [9.069, 6.907, 8.278], [4.816, 9.271, 5.257], [9.294, 8.051, 10.671], [1.651, 3.324, 10.164], [9.368, 4.293, 11.668], [2.5, 8.381, 8.321], [2.096, 2.129, 6.656], [8.59, 2.023, 6.458], [6.242, 7.895, 10.497], [5.71, 4.23, 5.684], [5.738, 3.947, 8.948], [2.071, 0.767, 16.605], [7.174, 6.666, 10.082], [7.479, 2.281, 10.699], [8.454, 3.78, 15.557], [1.685, 7.072, 7.785], [0.053, 6.23, 6.047], [9.991, 10.393, 6.174], [1.025, 9.971, 6.399], [0.959, 9.419, 13.507], [6.66, 10.376, 8.635], [6.28, 5.552, 6.471], [3.852, 8.416, 7.439], [5.303, 1.534, 5.383], [3.381, 3.003, 6.231], [5.571, 2.79, 7.81], [1.128, 8.597, 5.571], [2.065, 5.28, 14.238], [5.718, 0.02, 5.83], [2.946, 6.941, 5.48], [6.718, 2.864, 18.765], [6.16, 1.093, 19.517], [6.308, 9.206, 21.924], [9.985, 5.162, 18.284], [7.897, 7.789, 19.567], [6.306, 3.959, 21.925], [10.046, 7.802, 18.011], [8.058, 3.633, 23.736], [8.058, 8.884, 23.736], [4.556, 5.073, 22.218], [6.165, 0.886, 14.559], [5.95, 7.296, 13.913], [9.972, 1.194, 19.677], [9.807, 9.207, 21.92], [1.064, 1.191, 23.683], [8.056, 10.322, 22.21], [5.018, 0.953, 16.109], [2.776, 1.034, 19.621], [9.561, 6.651, 19.588], [9.81, 1.232, 21.729], [4.558, 1.191, 23.683], [2.804, 3.96, 21.926], [4.612, 5.261, 20.095], [4.65, 7.631, 18.878], [4.558, 10.321, 22.211], [4.756, 9.338, 15.628], [1.055, 3.631, 23.743], [0.988, 10.419, 20.004], [4.291, 2.381, 19.499], [6.307, 6.483, 21.734], [2.806, 7.737, 23.315], [2.266, 7.26, 17.871], [2.806, 2.484, 23.31], [9.864, 10.208, 14.456], [9.807, 2.486, 23.311], [9.094, 7.26, 13.13], [1.987, 5.847, 16.347], [1.052, 8.884, 23.737], [1.057, 5.072, 22.218], [0.953, 3.777, 18.54], [3.554, 1.916, 11.382], [2.809, 1.237, 21.723], [2.065, 1.888, 17.814], [2.967, 6.318, 19.547], [4.553, 3.631, 23.739], [6.375, 6.605, 19.595], [3.9, 8.369, 17.141], [9.81, 3.956, 21.924], [8.05, 1.194, 23.68], [1.155, 5.472, 20.057], [1.063, 6.444, 23.687], [1.056, 10.323, 22.21], [8.101, 0.428, 19.981], [2.812, 6.487, 21.731], [2.805, 9.211, 21.928], [9.806, 6.483, 21.733], [8.059, 6.443, 23.689], [1.09, 4.066, 16.474], [4.936, 3.84, 18.275], [6.305, 1.234, 21.724], [4.558, 8.881, 23.736], [6.308, 7.735, 23.315], [8.807, 9.854, 12.781], [9.773, 2.509, 18.152], [9.807, 7.739, 23.312], [2.908, 4.78, 18.139], [4.449, 10.444, 20.138], [6.305, 2.486, 23.308], [8.059, 5.073, 22.216], [4.557, 6.44, 23.693], [8.034, 5.292, 20.059], [1.105, 2.497, 20.072], [7.182, 2.75, 13.949], [2.166, 0.683, 12.295], [0.467, 7.014, 15.615], [3.701, 6.741, 15.773], [4.37, 5.908, 13.776], [4.819, 7.362, 11.015], [0.792, 7.247, 13.436], [10.338, 2.762, 15.326], [5.887, 4.567, 14.176], [5.642, 9.427, 13.591], [7.579, 5.907, 14.36], [8.137, 4.249, 17.631], [3.108, 1.058, 15.418], [6.223, 5.413, 17.964], [5.764, 0.236, 17.797], [4.994, 2.911, 16.574], [8.423, 6.437, 16.298], [9.146, 8.907, 15.722], [1.372, 2.641, 13.565], [0.579, 0.718, 15.962]]}, "structure_after_r2SCAN": {"cell_angstrom": [10.5, 10.5, 29.0], "elements": "O Si O Si O O O O O O Si O Si O O O O Si O Si O O O Si O O Si O O O O Si Si Si O O Si O Si O O O O O O O Si Si Si O Si O Si Si O Si O O O O Si O Si Si O O O O O O Si O O Hf O O O O O O O Hf O O Hf O O Hf Hf Hf Hf O O O O O Hf O O O O O Hf O Hf Hf Hf O Hf O Hf Hf O O O Hf O Hf Hf O O O O Hf O O O O O O Hf O O Hf O O Hf O O Hf Hf O O O Lu Lu O O Lu O Lu Lu O Ho Lu Ho O O O O O O O O", "tags": "10001100010110110101101110011001111100011100111000100111100001000000010011211212221112221112221121211221212112211211211221221222211222112112221111111111111111111111", "positions_angstrom": [[2.926, 4.432, 12.087], [8.499, 0.38, 6.48], [6.005, 5.307, 8.072], [9.253, 5.872, 7.015], [8.164, 4.541, 12.76], [6.978, 3.62, 9.881], [2.183, 1.842, 8.261], [8.112, 10.235, 7.923], [0.698, 2.908, 6.34], [6.107, 9.024, 9.34], [9.8, 2.844, 7.187], [9.327, 5.365, 10.392], [1.029, 1.95, 9.428], [5.594, 0.103, 7.454], [8.837, 1.572, 14.212], [0.198, 4.806, 12.363], [1.512, 9.627, 7.929], [9.364, 7.685, 16.366], [10.091, 1.973, 8.524], [8.725, 6.721, 9.825], [4.345, 4.04, 9.831], [7.318, 10.379, 5.468], [7.013, 1.018, 9.725], [3.173, 3.391, 10.772], [9.032, 2.791, 11.041], [7.854, 5.862, 6.182], [1.434, 7.113, 6.166], [2.571, 7.282, 12.361], [2.668, 8.447, 9.915], [1.994, 0.681, 5.9], [9.397, 4.352, 7.554], [8.512, 8.506, 12.033], [3.377, 8.225, 11.342], [1.579, 4.224, 13.011], [2.563, 10.207, 17.363], [6.675, 2.021, 12.021], [5.011, 2.874, 6.265], [5.503, 6.865, 5.965], [4.252, 7.87, 5.972], [6.886, 8.594, 11.757], [3.755, 9.602, 12.139], [1.018, 0.868, 10.61], [9.069, 6.907, 8.278], [4.816, 9.271, 5.257], [9.238, 8.055, 10.639], [1.641, 3.36, 10.126], [9.264, 4.311, 11.621], [2.5, 8.381, 8.321], [2.096, 2.129, 6.656], [8.59, 2.023, 6.458], [6.175, 7.894, 10.457], [5.71, 4.23, 5.684], [5.738, 3.947, 8.948], [1.871, 0.899, 16.41], [7.116, 6.664, 10.074], [7.457, 2.272, 10.682], [8.223, 3.926, 15.429], [1.685, 7.072, 7.785], [0.053, 6.23, 6.047], [9.991, 10.393, 6.174], [1.025, 9.971, 6.399], [0.832, 9.505, 13.48], [6.66, 10.376, 8.635], [6.28, 5.552, 6.471], [3.852, 8.416, 7.439], [5.303, 1.534, 5.383], [3.381, 3.003, 6.231], [5.571, 2.79, 7.81], [1.128, 8.597, 5.571], [1.906, 5.393, 14.154], [5.718, 0.02, 5.83], [2.946, 6.941, 5.48], [6.463, 2.916, 18.543], [5.902, 1.157, 19.309], [6.039, 9.272, 21.702], [9.721, 5.251, 18.11], [7.629, 7.843, 19.345], [6.037, 4.025, 21.703], [9.855, 7.936, 17.88], [7.79, 3.699, 23.514], [7.789, 8.951, 23.515], [4.287, 5.14, 21.997], [5.998, 0.935, 14.474], [5.81, 7.383, 13.861], [9.715, 1.257, 19.437], [9.538, 9.273, 21.698], [0.796, 1.257, 23.462], [7.788, 10.388, 21.988], [4.771, 0.983, 15.941], [2.529, 1.101, 19.387], [9.299, 6.737, 19.388], [9.541, 1.299, 21.507], [4.29, 1.257, 23.461], [2.535, 4.026, 21.704], [4.356, 5.329, 19.892], [4.426, 7.702, 18.703], [4.289, 10.387, 21.989], [4.505, 9.413, 15.434], [0.786, 3.697, 23.522], [0.73, 10.488, 19.784], [4.049, 2.448, 19.316], [6.038, 6.55, 21.512], [2.538, 7.803, 23.093], [2.035, 7.411, 17.714], [2.538, 2.55, 23.089], [9.684, 10.31, 14.347], [9.538, 2.553, 23.09], [8.956, 7.356, 13.102], [1.77, 5.962, 16.208], [0.784, 8.95, 23.516], [0.788, 5.138, 21.996], [0.696, 3.879, 18.357], [3.507, 1.996, 11.459], [2.541, 1.303, 21.501], [1.871, 2.042, 17.596], [2.728, 6.418, 19.35], [4.284, 3.697, 23.517], [6.115, 6.652, 19.381], [3.69, 8.47, 16.98], [9.541, 4.022, 21.703], [7.781, 1.26, 23.459], [0.917, 5.534, 19.854], [0.794, 6.51, 23.465], [0.787, 10.389, 21.988], [7.842, 0.5, 19.782], [2.543, 6.553, 21.509], [2.537, 9.278, 21.707], [9.538, 6.549, 21.512], [7.79, 6.509, 23.467], [0.845, 4.205, 16.313], [4.672, 3.89, 18.06], [6.036, 1.3, 21.503], [4.289, 8.947, 23.515], [6.039, 7.801, 23.094], [8.736, 9.953, 12.619], [9.524, 2.605, 17.923], [9.538, 7.805, 23.091], [2.67, 4.896, 17.948], [4.18, 10.504, 19.919], [6.036, 2.552, 23.087], [7.79, 5.139, 21.994], [4.288, 6.506, 23.471], [7.767, 5.344, 19.842], [0.825, 2.558, 19.859], [6.958, 2.828, 13.878], [2.11, 0.761, 12.377], [0.244, 7.141, 15.497], [3.513, 6.841, 15.672], [4.218, 6.013, 13.691], [4.749, 7.382, 10.995], [0.662, 7.352, 13.334], [10.09, 2.874, 15.22], [5.72, 4.656, 14.063], [5.556, 9.486, 13.49], [7.436, 5.971, 14.266], [7.879, 4.33, 17.494], [2.867, 1.104, 15.167], [5.96, 5.454, 17.751], [5.544, 0.257, 17.612], [4.698, 2.951, 16.375], [8.206, 6.575, 16.214], [8.908, 9.057, 15.625], [1.227, 2.74, 13.526], [0.36, 0.817, 15.844]]}, "notes_on_the_results": {"known_limit": "Where our DFT code holds a lanthanide's 4f shell in the core, it uses pslibrary's PAW files with an added f projector. That projector was set by agreement with VASP, so a repeat in VASP isn't wholly independent. "}, "run_times": ["melt and quench of 2 cells with the learned potential PET-MAD, 64 runs (164 atoms): 2,231 to 6,120 s each on 4 vCPUs (AMD EPYC, Intel Xeon).", "r²SCAN relaxation in our DFT code, 128 runs (164 atoms): 119 to 1,340 s each on 16 vCPUs (AMD EPYC, Intel Xeon).", "HSE06 single point in our DFT code, 4 runs (164 atoms): 562 to 1,025 s each on 16 vCPUs (AMD EPYC, Intel Xeon)."]}